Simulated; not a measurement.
{"formula": "Li2CdGeO4", "space_group": "Pmn2_1", "property": "electric field gradients and quadrupole couplings", "method": {"name": "r²SCAN", "program": "dft", "known_error": "In our tests on 74 crystals, 83 quadrupole couplings of various elements lay typically 10% from the measured ones, and within 25% four times in five, though small ones can be far off."}, "notes": ["The gradients are for atoms at rest. Vzz is the tensor's principal value of largest size. A coupling is the size of eQVzz/h, for the isotope's tabulated quadrupole moment Q (Stone, IAEA, INDC(NDS)-0833, 2021). A site's number counts its element's sites in the structure's order.", "The remaining notes are on the crystal's structure and ground state.", "The gap in r²SCAN is typically 20 to 30% too narrow, by our tests."], "values": {"sites": {"Li": {"Vzz_1e21_V_per_m2": 0.027, "asymmetry": 0.31, "Vzz_axis": "at 67° to its shortest bond (to O)", "isotope": "7Li", "quadrupole_coupling_size_MHz": 0.026, "highest_NQR_line_MHz": 0.013}, "Cd": {"Vzz_1e21_V_per_m2": -7.2, "asymmetry": 0.41}, "Ge": {"Vzz_1e21_V_per_m2": 0.95, "asymmetry": 0.78, "isotope": "73Ge", "quadrupole_coupling_size_MHz": 4.52, "highest_NQR_line_MHz": 0.715}, "O1": {"Vzz_1e21_V_per_m2": 7.82, "asymmetry": 0.56, "isotope": "17O", "quadrupole_coupling_size_MHz": 4.84, "highest_NQR_line_MHz": 1.38}, "O2": {"Vzz_1e21_V_per_m2": 7.44, "asymmetry": 0.74, "isotope": "17O", "quadrupole_coupling_size_MHz": 4.6, "highest_NQR_line_MHz": 1.27}, "O3": {"Vzz_1e21_V_per_m2": 8.2, "asymmetry": 0.65, "isotope": "17O", "quadrupole_coupling_size_MHz": 5.08, "highest_NQR_line_MHz": 1.42}}}, "structure": {"cell": {"a": 6.656, "b": 5.436, "c": 5.13}, "sites": [["Li", "4b", 0.25, 0.1705, 0], ["Cd", "2a", 0, 0.6834, 0.0039], ["Ge", "2a", 0, 0.3143, 0.4935], ["O", "2a", 0, 0.2957, 0.1507], ["O", "2a", 0, 0.6315, 0.5733], ["O", "4b", 0.2124, 0.1649, 0.6222]], "relaxed_in": "r²SCAN", "starting_structure": "a measured one from the Crystallography Open Database"}, "ground_state": {"method": "r²SCAN", "program": "dft", "energy_above_hull_meV_per_atom": 0, "magnetic_order": "none"}, "run_times": {"this_property": ["r²SCAN single point with electric field gradients (16 atoms, 200 k-points): 17 s on 4 vCPUs (AMD EPYC)."]}}